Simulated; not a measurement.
{"material": "amorphous SiO₂/largely crystalline HfO₂ with an oxide layer of 50% Al and 50% Ho, at 10.9×10¹⁴ cations/cm²", "family": "thinner and thicker dipole layers between amorphous silica and largely crystalline hafnia", "design": {"dopant": "Al", "codopant": "Ho", "share": 50, "cations": 12}, "added_cations_1e14_per_cm2": {"Al": 5.44, "Ho": 5.44}, "method": "Learned potentials made this structure. NEP89 quenched the two films, and PET-MAD relaxed them, and then, with every mass set to 25 u, melted the middle of the stack at 5000 K, held it at 3200 K for 4.5 ps, cooled it to 1400 K in 9 ps and then to 100 K, and relaxed it. r²SCAN in our DFT code at 500 eV (PAW, Γ point, dipole correction) then relaxed it for up to 12 steps, towards 0.12 eV/Å. Atoms tagged 0 stayed where the potentials put them, and those tagged 2 moved as one body. The undoped stacks' and crystalline oxides' values were calculated beforehand in our DFT code, with the same PAW files. A threshold shift is the vacuum step of a blank, which is the same stack with a layer of HfO₂, less this stack's. The learned potential is poor for open 4f shells, so it melted Y in place of Ho, and only the DFT relaxation tells the two apart. There Ho is trivalent, with its 4f electrons held in the core, so their levels are left out of the gap. The blank's layer has as many cations as this one. What HSE06 adds to the blank is taken from a blank with eight. No cell was tested for whether bonds still join the silica to the hafnia.", "check_against_measurements": "At this dose the method failed its check. With La, Al and Y, mean shifts from the blank were 0.37 V off, where predicting no shift gives 0.29, though the three came out in the measured order. From the stack with no layer, which wasn't the check's zero, they were 0.20 V off. The measured values were interpolated or scaled from other doses, and the other elements and quantities are unchecked at this one. Measured with Al alone, in other stacks: +40 mV for each 10¹⁴/cm² (Suarez-Segovia et al., IEEE Electron Device Letters), and +0.12 V for 0.56 nm of its oxide (Zheng et al., IEEE Transactions on Electron Devices, 2022). No measured shift was compared for Ho.", "limits": "There is no silicon channel, gate metal or fixed charge, and the layer was put at the interface by hand. The potentials have no explicit long-range electrostatics. PET-MAD's energies favour large dipoles more than r²SCAN's do, so it probably exaggerates differences between layers. The slab's free faces can set its gap. The melt's height is fixed by an assumed volume for each oxide, which the added thickness mostly repeats.", "note": "This is one small glass. Its step scatters from glass to glass by 0.6 to 1.2 V, depending on the layer, so only the mean of many is a prediction. A state's shares are as our DFT code divides it among the atoms, and another division would give other shares.", "caution": "Some of these results are doubtful; see the notes after them.", "zero_of_the_shifts": "The blank only adds HfO₂ to HfO₂, which should shift nothing, yet its vacuum step lies 0.41 ± 0.05 V from that of the stack with no layer, for an unknown cause. So the zero of these shifts is unsure by about that much, and those from the blank were mostly more negative than the measured ones. This layer's mean shift is negative from the blank and positive from the stack with no layer, so the calculation doesn't show which way it moves a threshold.", "threshold_shift_of_all_cells_V": {"mean": -0.282, "standard_error": 0.087, "cells": 128, "mean_from_the_stack_with_no_layer": 0.128}, "r2SCAN": {"vacuum_step_hafnia_less_silica_eV": -1.017, "slab_gap_eV": 4.182, "highest_filled_state_shares": {"O": 0.95, "Si": 0.0, "Hf": 0.04, "Ho": 0.0, "Al": 0.0}, "lowest_empty_state_shares": {"O": 0.53, "Si": 0.02, "Hf": 0.27, "Ho": 0.13, "Al": 0.05}, "threshold_shift_V": 0.273, "largest_force_left_eV_per_angstrom": 0.113, "dopants": {"Al": {"effective_coordination_number": 3.95, "oxygen_bond_angstrom": 1.754, "share_of_its_oxygens_on_Si": 0.43, "share_of_its_oxygens_on_Hf": 0.43}, "Ho": {"effective_coordination_number": 5.64, "oxygen_bond_angstrom": 2.269, "share_of_its_oxygens_on_Si": 0.3, "share_of_its_oxygens_on_Hf": 0.59}}, "Si_O_Si_bridges": 42, "oxygens_on_one_Si": 12, "O_O_bonds": 0}, "structure_from_the_learned_potentials": {"cell_angstrom": [10.5, 10.5, 30.0], "elements": "O O O Si O Si O Si O O O Si Si O Si O Si O O Si O O O Si Si O O O Si Si O Si O Si O Si O Si O Si O O Si O Si O O O O Si O O O O O O O O O O Si O Si O Si O O O O O Si O Hf Hf O Hf O O O O O O Hf O Hf Hf O Hf O Hf O O O O O Hf Hf Hf O O Hf O Hf O O O O Hf Hf O O O Hf O O O Hf O O Hf O O O Hf O O O O O O Hf O Hf O O O Hf O O Hf O O Hf O O O O Ho O Al O Ho O Ho O O Al Ho O O Ho Al Al Al O Ho O O O Al O O O O", "tags": "111010011010001111101001000000111001010101100100101101010011110010001110222112122122121111221112111212121121212122121122212221212111212212121221111111111111111111111111111111", "positions_angstrom": [[2.702, 5.515, 9.92], [10.339, 6.079, 15.703], [4.83, 0.033, 9.916], [3.048, 6.274, 8.556], [5.683, 5.538, 9.744], [3.704, 4.766, 6.091], [3.866, 1.414, 7.601], [1.537, 9.822, 12.083], [8.582, 9.734, 12.582], [5.513, 8.206, 5.476], [5.876, 3.472, 11.374], [8.765, 9.824, 6.409], [5.03, 0.634, 8.418], [2.208, 0.648, 5.652], [10.287, 7.21, 11.925], [0.462, 0.312, 12.727], [5.592, 7.008, 9.093], [7.418, 10.072, 10.388], [4.543, 1.827, 13.102], [8.962, 6.721, 6.6], [2.859, 10.028, 13.076], [8.94, 5.704, 7.88], [10.147, 10.12, 5.564], [2.219, 5.638, 11.433], [7.987, 1.631, 8.395], [7.657, 6.452, 5.629], [0.04, 3.918, 9.037], [5.44, 9.821, 7.526], [5.764, 9.775, 5.919], [8.961, 4.293, 8.676], [0.638, 6.027, 11.273], [5.896, 9.567, 10.697], [8.906, 1.858, 9.8], [3.611, 1.467, 6.001], [2.461, 5.691, 5.488], [6.67, 4.796, 10.799], [8.666, 0.412, 7.598], [1.074, 3.29, 12.873], [1.766, 6.825, 7.734], [0.866, 10.337, 9.248], [6.324, 6.992, 7.673], [8.038, 4.446, 9.998], [9.722, 5.462, 14.351], [6.371, 1.542, 8.468], [6.106, 6.777, 6.068], [1.789, 2.253, 13.934], [8.414, 3.063, 7.746], [5.112, 5.533, 5.665], [1.908, 9.904, 10.477], [1.471, 6.856, 6.126], [6.054, 8.046, 10.203], [9.959, 9.896, 9.944], [4.819, 0.511, 5.324], [3.155, 6.701, 12.173], [8.879, 8.308, 7.005], [5.757, 4.132, 13.999], [3.632, 4.993, 7.711], [3.628, 3.132, 5.678], [9.109, 7.803, 10.986], [0.302, 2.754, 11.526], [8.79, 9.414, 10.964], [7.012, 5.734, 12.038], [1.202, 9.896, 6.071], [1.726, 8.403, 5.591], [5.714, 2.916, 12.897], [1.096, 9.805, 7.675], [4.09, 7.516, 8.754], [7.354, 10.024, 5.592], [7.04, 2.051, 13.316], [0.94, 1.458, 9.234], [10.43, 2.513, 9.951], [10.402, 6.494, 5.858], [4.159, 9.406, 24.242], [9.415, 9.401, 24.254], [5.305, 0.653, 24.676], [3.265, 9.515, 20.44], [9.748, 6.26, 19.683], [0.379, 2.401, 22.857], [9.644, 8.254, 17.661], [5.631, 5.905, 22.857], [5.301, 4.156, 24.671], [7.151, 7.822, 20.874], [4.155, 5.903, 24.241], [8.161, 2.401, 22.671], [4.886, 0.703, 17.37], [1.496, 0.653, 23.139], [1.686, 4.229, 20.982], [0.583, 7.741, 19.142], [10.064, 9.016, 15.115], [8.049, 5.583, 20.522], [0.382, 9.403, 22.859], [8.156, 5.905, 22.67], [3.313, 1.712, 18.256], [8.687, 3.925, 19.463], [6.762, 4.031, 21.113], [1.491, 7.652, 23.135], [2.697, 5.985, 16.92], [5.601, 2.365, 20.676], [5.522, 9.508, 15.538], [2.865, 0.658, 24.615], [0.377, 0.455, 19.252], [0.058, 7.648, 24.669], [3.05, 5.788, 20.517], [5.301, 7.654, 24.672], [9.634, 6.654, 13.28], [5.942, 1.96, 18.792], [8.119, 0.654, 24.632], [5.914, 7.934, 19.104], [4.156, 2.403, 24.244], [1.767, 7.548, 20.966], [2.904, 5.9, 22.652], [8.844, 0.874, 19.053], [1.492, 4.151, 23.137], [2.91, 9.414, 22.654], [1.812, 5.938, 18.923], [5.636, 9.406, 22.862], [2.59, 2.431, 20.322], [6.86, 1.235, 16.611], [2.862, 4.154, 24.61], [9.413, 2.399, 24.254], [0.376, 5.9, 22.854], [4.263, 7.628, 20.33], [8.116, 7.654, 24.627], [6.747, 4.154, 23.153], [0.058, 4.15, 24.672], [4.623, 9.596, 18.628], [2.909, 2.401, 22.653], [1.592, 0.688, 20.966], [2.862, 7.655, 24.604], [6.851, 0.708, 21.081], [8.078, 9.716, 20.475], [6.59, 5.938, 19.258], [9.41, 5.899, 24.253], [9.313, 2.931, 16.937], [8.115, 4.152, 24.627], [8.165, 9.411, 22.671], [7.844, 2.588, 18.258], [0.062, 0.65, 24.674], [3.745, 7.116, 15.518], [6.751, 0.654, 23.156], [9.991, 9.284, 20.16], [5.635, 2.403, 22.863], [6.746, 7.654, 23.154], [4.222, 5.487, 18.06], [4.125, 3.809, 20.411], [0.877, 8.351, 12.356], [8.718, 0.683, 14.829], [0.103, 4.413, 18.473], [6.035, 7.143, 14.244], [5.942, 5.364, 17.724], [2.249, 4.259, 12.301], [4.085, 8.055, 13.349], [0.947, 2.457, 19.04], [8.815, 10.189, 16.893], [1.493, 7.575, 17.149], [3.562, 1.04, 15.695], [9.781, 10.178, 13.836], [1.784, 2.054, 16.671], [1.732, 4.256, 16.781], [10.488, 4.122, 13.807], [7.797, 2.896, 15.243], [6.704, 5.622, 13.717], [3.193, 1.146, 13.937], [0.012, 7.761, 16.211], [6.118, 7.097, 17.181], [6.73, 10.48, 13.865], [1.844, 9.45, 19.083], [0.388, 0.444, 17.261], [4.102, 0.942, 20.728], [5.401, 7.767, 15.771], [5.544, 9.483, 12.273], [7.276, 9.31, 18.695], [6.797, 4.016, 17.084], [8.169, 5.033, 14.588]]}, "structure_after_r2SCAN": {"cell_angstrom": [10.5, 10.5, 30.0], "elements": "O O O Si O Si O Si O O O Si Si O Si O Si O O Si O O O Si Si O O O Si Si O Si O Si O Si O Si O Si O O Si O Si O O O O Si O O O O O O O O O O Si O Si O Si O O O O O Si O Hf Hf O Hf O O O O O O Hf O Hf Hf O Hf O Hf O O O O O Hf Hf Hf O O Hf O Hf O O O O Hf Hf O O O Hf O O O Hf O O Hf O O O Hf O O O O O O Hf O Hf O O O Hf O O Hf O O Hf O O O O Ho O Al O Ho O Ho O O Al Ho O O Ho Al Al Al O Ho O O O Al O O O O", "tags": "111010011010001111101001000000111001010101100100101101010011110010001110222112122122121111221112111212121121212122121122212221212111212212121221111111111111111111111111111111", "positions_angstrom": [[2.747, 5.498, 9.922], [10.19, 6.114, 15.72], [4.816, 0.045, 9.907], [3.048, 6.274, 8.556], [5.692, 5.549, 9.658], [3.704, 4.766, 6.091], [3.866, 1.414, 7.601], [1.604, 9.854, 11.955], [8.617, 9.91, 12.416], [5.513, 8.206, 5.476], [5.854, 3.522, 11.231], [8.765, 9.824, 6.409], [5.03, 0.634, 8.418], [2.208, 0.648, 5.652], [10.294, 7.285, 11.85], [0.577, 0.43, 12.526], [5.59, 7.038, 9.088], [7.429, 10.033, 10.194], [4.495, 1.954, 12.875], [8.962, 6.721, 6.6], [2.92, 10.061, 12.942], [8.94, 5.704, 7.88], [10.147, 10.12, 5.564], [2.209, 5.736, 11.399], [7.987, 1.631, 8.395], [7.657, 6.452, 5.629], [0.04, 3.918, 9.037], [5.44, 9.821, 7.526], [5.764, 9.775, 5.919], [8.961, 4.293, 8.676], [0.659, 6.165, 11.121], [5.926, 9.612, 10.656], [8.916, 1.845, 9.8], [3.611, 1.467, 6.001], [2.461, 5.691, 5.488], [6.675, 4.823, 10.708], [8.666, 0.412, 7.598], [1.042, 3.367, 12.859], [1.766, 6.825, 7.734], [0.898, 10.354, 9.211], [6.324, 6.992, 7.673], [8.064, 4.431, 9.993], [9.685, 5.512, 14.308], [6.371, 1.542, 8.468], [6.106, 6.777, 6.068], [1.817, 2.321, 13.866], [8.414, 3.063, 7.746], [5.112, 5.533, 5.665], [1.982, 9.87, 10.363], [1.471, 6.856, 6.126], [5.969, 8.05, 10.267], [9.997, 9.877, 9.866], [4.819, 0.511, 5.324], [3.13, 6.828, 12.111], [8.879, 8.308, 7.005], [5.64, 4.304, 13.806], [3.632, 4.993, 7.711], [3.628, 3.132, 5.678], [9.062, 7.841, 10.968], [0.282, 2.844, 11.511], [8.794, 9.451, 10.849], [7.04, 5.798, 11.901], [1.202, 9.896, 6.071], [1.726, 8.403, 5.591], [5.664, 3.039, 12.767], [1.096, 9.805, 7.675], [4.09, 7.516, 8.754], [7.354, 10.024, 5.592], [7.008, 2.214, 13.201], [0.96, 1.471, 9.263], [10.431, 2.524, 9.949], [10.402, 6.494, 5.858], [4.459, 9.6, 23.849], [9.716, 9.595, 23.861], [5.605, 0.847, 24.283], [3.475, 9.666, 20.058], [9.984, 6.444, 19.266], [0.679, 2.595, 22.464], [9.825, 8.512, 17.419], [5.931, 6.099, 22.464], [5.602, 4.35, 24.278], [7.417, 8.025, 20.506], [4.455, 6.096, 23.848], [8.461, 2.595, 22.278], [5.106, 0.826, 17.059], [1.796, 0.847, 22.746], [1.972, 4.427, 20.601], [0.812, 7.943, 18.805], [10.02, 9.098, 14.866], [8.335, 5.748, 20.168], [0.682, 9.597, 22.466], [8.457, 6.098, 22.277], [3.543, 1.919, 17.942], [9.034, 4.096, 19.169], [7.037, 4.178, 20.704], [1.791, 7.846, 22.742], [2.915, 6.173, 16.64], [5.8, 2.511, 20.32], [5.698, 9.678, 15.412], [3.165, 0.852, 24.222], [0.62, 0.654, 18.868], [0.358, 7.841, 24.276], [3.356, 5.937, 20.098], [5.601, 7.847, 24.28], [9.771, 6.691, 13.24], [6.211, 2.06, 18.454], [8.42, 0.847, 24.24], [6.161, 8.099, 18.792], [4.456, 2.596, 23.851], [2.038, 7.8, 20.574], [3.204, 6.093, 22.26], [9.081, 1.048, 18.699], [1.793, 4.345, 22.744], [3.21, 9.608, 22.261], [2.036, 6.137, 18.571], [5.936, 9.6, 22.469], [2.816, 2.628, 19.916], [6.99, 1.356, 16.199], [3.162, 4.348, 24.217], [9.713, 2.592, 23.861], [0.676, 6.094, 22.461], [4.524, 7.789, 20.008], [8.416, 7.848, 24.234], [7.047, 4.348, 22.76], [0.358, 4.344, 24.279], [4.823, 9.735, 18.331], [3.209, 2.595, 22.26], [1.831, 0.893, 20.562], [3.162, 7.849, 24.212], [7.131, 0.907, 20.702], [8.329, 9.91, 20.094], [6.866, 6.115, 18.944], [9.711, 6.093, 23.86], [9.497, 3.122, 16.661], [8.415, 4.346, 24.234], [8.465, 9.605, 22.278], [8.093, 2.803, 18.041], [0.363, 0.844, 24.281], [3.928, 7.343, 15.282], [7.051, 0.848, 22.764], [10.253, 9.506, 19.835], [5.936, 2.597, 22.47], [7.046, 7.848, 22.761], [4.436, 5.723, 17.864], [4.384, 3.991, 20.009], [0.839, 8.457, 12.286], [8.908, 0.902, 14.573], [0.285, 4.658, 17.981], [6.154, 7.318, 14.002], [6.147, 5.514, 17.468], [2.161, 4.423, 12.355], [4.204, 8.175, 13.168], [1.172, 2.689, 18.618], [8.991, 10.391, 16.618], [1.582, 7.666, 16.732], [3.709, 1.126, 15.45], [9.876, 10.309, 13.609], [2.003, 2.249, 16.382], [1.98, 4.47, 16.372], [10.403, 4.115, 13.817], [7.985, 2.995, 15.024], [6.682, 5.724, 13.557], [3.231, 1.202, 13.745], [0.025, 7.858, 15.962], [6.346, 7.218, 16.878], [6.868, 10.671, 13.796], [2.07, 9.644, 18.659], [0.576, 0.652, 16.879], [4.333, 1.109, 20.366], [5.588, 7.947, 15.54], [5.662, 9.656, 12.242], [7.463, 9.526, 18.325], [6.974, 4.138, 16.86], [8.116, 5.143, 14.431]]}, "notes_on_the_results": {"known_limit": "Where our DFT code holds a lanthanide's 4f shell in the core, it uses pslibrary's PAW files with an added f projector. That projector was set by agreement with VASP, so a repeat in VASP isn't wholly independent. "}, "run_times": ["melt and quench of 2 cells with the learned potential PET-MAD, 64 runs (174 atoms): 2,247 to 5,195 s each on 4 vCPUs (AMD EPYC, Intel Xeon).", "r²SCAN relaxation in our DFT code, 128 runs (174 atoms): 154 to 872 s each on 16 vCPUs (AMD EPYC, Intel Xeon).", "HSE06 single point in our DFT code, 4 runs (174 atoms): 819 to 1,365 s each on 16 vCPUs (AMD EPYC, Intel Xeon)."]}